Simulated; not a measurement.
{"formula": "BaRuGe2", "space_group": "P2_1/m", "property": "electric field gradients and quadrupole couplings", "method": {"name": "r²SCAN", "program": "dft", "known_error": "In our tests on 74 crystals, 83 quadrupole couplings of various elements lay typically 10% from the measured ones, and within 25% four times in five, though small ones can be far off."}, "notes": ["The gradients are for atoms at rest. Vzz is the tensor's principal value of largest size. A coupling is the size of eQVzz/h, for the isotope's tabulated quadrupole moment Q (Stone, IAEA, INDC(NDS)-0833, 2021). A site's number counts its element's sites in the structure's order."], "caution": "Some of these results are doubtful; see the notes after them.", "values": {"sites": {"Ba": {"Vzz_1e21_V_per_m2": -2.22, "asymmetry": 0.16, "Vzz_axis": "at 77° to its shortest bond (to Ge)", "isotope": "137Ba", "quadrupole_coupling_size_MHz": 12.7, "highest_NQR_line_MHz": 6.36}, "Ru": {"Vzz_1e21_V_per_m2": -1.68, "asymmetry": 0.55, "isotope": "101Ru", "quadrupole_coupling_size_MHz": 18.7, "highest_NQR_line_MHz": 5.32}, "Ge1": {"Vzz_1e21_V_per_m2": 10.3, "asymmetry": 0.59, "isotope": "73Ge", "quadrupole_coupling_size_MHz": 48.9, "highest_NQR_line_MHz": 7.91}, "Ge2": {"Vzz_1e21_V_per_m2": 3.03, "asymmetry": 0.48, "isotope": "73Ge", "quadrupole_coupling_size_MHz": 14.3, "highest_NQR_line_MHz": 2.35}}}, "structure": {"cell": {"a": 4.819, "b": 4.451, "c": 8.677, "beta": 104.3}, "sites": [["Ba", "2e", 0.0957, 0.25, 0.1971], ["Ru", "2e", 0.3722, 0.25, 0.6057], ["Ge", "2e", 0.4514, 0.25, 0.8977], ["Ge", "2e", 0.8094, 0.25, 0.502]], "relaxed_in": "r²SCAN", "starting_structure": "a calculated one from the Alexandria database"}, "ground_state": {"method": "r²SCAN", "program": "dft", "energy_above_hull_meV_per_atom": 115, "magnetic_order": "none"}, "notes_on_the_results": {"notes": ["At Ru, Ge1 and Ge2, a coarser mesh of k-points may change the gradient by up to a quarter, or by 0.04 × 10²¹ V/m² where it is small."]}, "run_times": {"this_property": ["r²SCAN single point with electric field gradients, 2 runs (8 atoms): 11 s (1,040 k-points) and 23 s (2,244 k-points) on 16 vCPUs (AMD EPYC)."]}}